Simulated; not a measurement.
{"material": "amorphous Y₀.₆Al₀.₄O₁.₅ on Si", "family": "amorphous insulators on silicon, germanium and other cubic channels", "design": {"channel": "Si", "host": "Y", "guest": "Al", "share": 0.4, "nitrogen": 0}, "what": "band alignment of amorphous Y₀.₆Al₀.₄O₁.₅ and Si(001), as the mean of 10 stacks", "method": "A stack is periodic, with two abrupt interfaces on Si(001), and has no native oxide, interlayer, hydrogen or fixed charge. The insulator has just enough extra anions to take the electrons of the faces' cut bonds. The insulator was melted and quenched between the faces by the learned potential PET-MAD, with every mass set to 25 u, under restraints that keep the channel whole, its back bonds free of anions, the anions apart and the film unpolarised. Then r²SCAN relaxed it for up to about eight steps at one k-point, with the channel's inner planes held, and lined up the two sides by the potentials at their atoms. The insulator's edges are medians over 6 cells of the glass alone, which PET-MAD quenched and r²SCAN relaxed. They are from PBE0 with 1/ε∞ of exact exchange, in one snapshot of PET-MAD's zero-point and 300 K vibrations. The channel's edges are HSE06's at r²SCAN's lattice, with the valence edge raised as spin–orbit coupling raises r²SCAN's. The code is our DFT code, but for the channel's lattice and spin–orbit shift and the glass's ε∞, which are VASP's. The optical permittivity is from r²SCAN in VASP.", "check_against_measurements": {"summary": "This method failed its check, against internal photoemission from one group on 12 channels and photoemission from seven groups on silicon. Between channels, a change in the insulator's conduction edge over the channel's valence edge was 0.68 eV off (root mean square), where 0.5 was allowed and predicting no change gives 0.70. A change of insulator was 0.69 eV off for electrons, against 0.64, and 0.87 for holes, against 0.92. Without silica, both were about twice as far off as predicting no change. Against internal photoemission, the conduction edges of insulators other than silica lay 0.5 eV too low on silicon, on average, and 0.5 eV too high on germanium. Barriers for holes were 0.7 eV too high on average, and Al₂O₃'s and HfO₂'s on silicon 0.9 to 2.3 eV too high. Nine of the alloy channels weren't compared, SiGe among them. The channel's gap, which the barrier for electrons subtracts, is unchecked, as are the density, the permittivity and the bonds.", "properties": {}}, "caveats": ["The potential feels no long-range field, and it sets where the ions near the interface end up, and so the interface's dipole. Melting eight pairs again in r²SCAN moved their mean barriers by up to 0.7 eV, and the standard errors leave that out.", "A stack has a gap if r²SCAN gives it over 0.3 eV at its one k-point. The others are averaged in, and the mean is unsound if they are the majority.", "By our own rule, a cell is partly crystallised if its cations' strongest Bragg peak is over half a perfect crystal's. Glassy ones have 0.15 to 0.4 of it, and some lie between.", "The hybrid's gaps of these glasses can miss those of real films by about 2 eV either way. Silica's is 9.9 eV against a measured 8.9 (Afanas'ev and Stesmans, 2000)."], "against_photoemission": "This very pair wasn't compared. In the check's Y₂O₃ on Si, the insulator's conduction edge over the channel's valence edge is 0.13 eV below the median of 2 series of measurements (whose values span 0.4 eV), and the barrier for holes is 0.14 eV below the median of 2 series of measurements (whose values span 0.8 eV). This design may miss by another amount.", "percent_of_stacks_with_a_gap": 100.0, "channel_gap_ev": 1.117, "values": {"electron_barrier_ev": 1.752, "hole_barrier_ev": 3.337, "insulator_gap_ev": 6.205, "density_g_cm3": 4.285, "optical_permittivity": 3.353}, "standard_errors_of_sampling": {"electron_barrier_ev": 0.145, "hole_barrier_ev": 0.15, "insulator_gap_ev": 0.107, "density_g_cm3": 0.037, "optical_permittivity": 0.024}, "standard_deviation_between_stacks_ev": 0.392, "with_the_glass_edges_from": {"r2scan": {"electron_barrier_ev": 1.105, "hole_barrier_ev": 2.111}, "hse06": {"electron_barrier_ev": 1.351, "hole_barrier_ev": 2.872}, "dielectric_dependent_pbe0_at_rest": {"electron_barrier_ev": 1.834, "hole_barrier_ev": 3.583}}, "partly_crystallised_but_counted_with_the_rest": {"stacks": "0 of 10", "cells_of_the_glass": "0 of 6"}, "definitions": "The barrier for holes is the channel's valence edge less the insulator's, and that for electrons is the insulator's conduction edge less the channel's. By our own rule, the glass's valence edge passes over one filled level for every 20 anions, which in oxides usually puts it 0.2 to 0.7 eV under the highest, and with nitrogen can put it further. Its conduction edge passes over up to as many empty levels that are spread over fewer than ten atoms.", "run_times": ["r²SCAN and HSE06 on the channel's crystal in our DFT code (8 atoms): 26 s on 16 vCPUs (Intel Xeon).", "melt, quench and vibrations of the glass with PET-MAD, 6 runs (105 atoms): 1,989 to 2,184 s each on 4 vCPUs (AMD EPYC).", "r²SCAN relaxation of the glass in our DFT code, 6 runs (105 atoms): 94 to 702 s each on 16 vCPUs (AMD EPYC, Intel Xeon).", "levels of the glass in our DFT code, once with HSE06 and twice with dielectric-dependent PBE0, 6 runs (105 atoms): 182 to 399 s each on 16 vCPUs (AMD EPYC, Intel Xeon).", "melt and quench of the insulator on the channel with PET-MAD, 10 runs (224 atoms): 549 to 5,176 s each on 16 vCPUs (AMD EPYC, Intel Xeon).", "r²SCAN relaxation of the stack in our DFT code, 10 runs (224 atoms): 84 to 418 s each on 16 vCPUs (AMD EPYC, Intel Xeon)."]}